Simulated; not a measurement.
{"series": "on several surfaces: H₂O₂ replaces a surface OH with OOH, releasing H₂O", "what_changes": "the surface", "about": "These values are gathered from the members' own records, and the series may have further members that aren't given here. A pair of members is compared in the methods that have both. The methods disagree on it if two put it in opposite orders, each by more than any stated margin, and it's otherwise too close to tell if one is within that margin. Signs are counted likewise. A percentage is null where the mean size is within the margin. Agreement between methods doesn't show that they're right.", "quantities": [{"quantity": "the barrier from the lowest earlier minimum on the surface to the saddle, in eV"}, {"quantity": "the largest rise on the whole way from the reactants to the products, any desorption included, in eV"}, {"quantity": "the saddle's energy from the gas, in eV"}, {"quantity": "the adsorption energy, in eV", "methods_and_checks": ["Plane-wave PAW DFT on slabs in the DFT code, with no zero-point terms. A learned potential proposed the structures, r²SCAN+rVV10 converged them, and any other method is a single point on those. This sort of step hasn't been checked against measurements. Where 17 of our saddles' energies from the gas were set against experiments, mostly for small molecules on silicon and metals, r²SCAN+rVV10 was off by 0.38 eV on average (70% of their mean size), and too low in 16. On the same structures the error was 0.30 eV (55%) in rev-vdW-DF2, 0.28 eV (51%) in RPBE. RPBE has no dispersion term, so can put a state that dispersion binds, as it does a large adsorbed molecule, far too high. The methods' agreement is therefore also counted without it."], "members": [{"member": "hydroxylated anatase TiO₂(001), with 4.7 terminal OH per nm²", "note": "Its own record lists a doubt.", "r²SCAN+rVV10": -0.89, "HSE06-D3(BJ)": -0.83, "rev-vdW-DF2": -0.81, "RPBE": -0.32, "ωB97M-V": -0.73}, {"member": "hydroxylated bixbyite In₂O₃(111), with 3.4 bridging OH per nm²", "note": "Its own record lists a doubt.", "r²SCAN+rVV10": -1.52, "HSE06-D3(BJ)": -1.41, "rev-vdW-DF2": -1.32, "RPBE": -0.68, "ωB97M-V": -1.39}, {"member": "hydroxylated hexagonal La₂O₃(0001), with 10.0 OH per nm²", "note": "Its own record lists a doubt. In its adsorbed state a bond of the surface's own has already changed.", "r²SCAN+rVV10": -1.31, "HSE06-D3(BJ)": -1.25, "rev-vdW-DF2": -1.17, "RPBE": -0.53, "ωB97M-V": -1.2}, {"member": "hydroxylated rutile SnO₂(110), with 4.7 terminal OH and 4.7 bridging OH per nm²", "note": "Its own record lists a doubt.", "r²SCAN+rVV10": -0.66, "HSE06-D3(BJ)": -0.61, "rev-vdW-DF2": -0.6, "RPBE": -0.14}, {"member": "hydroxylated wurtzite ZnO(0001), with 5.6 bridging OH per nm²", "note": "Its own record lists a doubt.", "r²SCAN+rVV10": -1.61, "HSE06-D3(BJ)": -1.53, "rev-vdW-DF2": -1.47, "RPBE": -0.86, "ωB97M-V": -1.35}, {"member": "hydroxylated β-Ga₂O₃(010), with 5.8 terminal OH and 5.8 bridging OH per nm²", "note": "Its own record lists a doubt. Its largest rise ends at a product far above its lowest.", "r²SCAN+rVV10": -1.23, "HSE06-D3(BJ)": -0.98, "rev-vdW-DF2": -1.0, "RPBE": -0.2, "ωB97M-V": -1.11}], "agreement": {"margin": 0.03, "all methods but RPBE": {"on_each_member's_sign": {"agree": 6, "disagree": 0}, "on_each_pair's_order": {"agree": 14, "disagree": 1}}, "all methods": {"on_each_member's_sign": {"agree": 6, "disagree": 0}, "on_each_pair's_order": {"agree": 13, "disagree": 2}}, "HSE06-D3(BJ) against r²SCAN+rVV10": {"on_each_member's_sign": {"agree": 6, "disagree": 0}, "on_each_pair's_order": {"agree": 15, "disagree": 0}, "mean_difference": 0.102, "mean_absolute_difference_as_percent_of_the_mean_size": 8.4, "mean_absolute_difference_in_changes_between_members_as_percent_of_their_mean_size": 17.4}, "rev-vdW-DF2 against r²SCAN+rVV10": {"on_each_member's_sign": {"agree": 6, "disagree": 0}, "on_each_pair's_order": {"agree": 15, "disagree": 0}, "mean_difference": 0.142, "mean_absolute_difference_as_percent_of_the_mean_size": 11.8, "mean_absolute_difference_in_changes_between_members_as_percent_of_their_mean_size": 18.0}, "ωB97M-V against r²SCAN+rVV10": {"on_each_member's_sign": {"agree": 5, "disagree": 0}, "on_each_pair's_order": {"agree": 9, "disagree": 1}, "mean_difference": 0.156, "mean_absolute_difference_as_percent_of_the_mean_size": 11.9, "mean_absolute_difference_in_changes_between_members_as_percent_of_their_mean_size": 19.7}, "RPBE against r²SCAN+rVV10": {"on_each_member's_sign": {"agree": 6, "disagree": 0}, "on_each_pair's_order": {"agree": 14, "disagree": 1}, "mean_difference": 0.748, "mean_absolute_difference_as_percent_of_the_mean_size": 62.2, "mean_absolute_difference_in_changes_between_members_as_percent_of_their_mean_size": 50.4}}}, {"quantity": "the reaction energy, in eV", "methods_and_checks": ["Plane-wave PAW DFT on slabs in the DFT code, with no zero-point terms. A learned potential proposed the structures, r²SCAN+rVV10 converged them, and any other method is a single point on those. This sort of step hasn't been checked against measurements. Where 17 of our saddles' energies from the gas were set against experiments, mostly for small molecules on silicon and metals, r²SCAN+rVV10 was off by 0.38 eV on average (70% of their mean size), and too low in 16. On the same structures the error was 0.30 eV (55%) in rev-vdW-DF2, 0.28 eV (51%) in RPBE. RPBE has no dispersion term, so can put a state that dispersion binds, as it does a large adsorbed molecule, far too high. The methods' agreement is therefore also counted without it."], "members": [{"member": "hydroxylated anatase TiO₂(001), with 4.7 terminal OH per nm²", "note": "Its own record lists a doubt.", "r²SCAN+rVV10": -0.35, "HSE06-D3(BJ)": -0.2, "rev-vdW-DF2": -0.28, "RPBE": -0.05, "ωB97M-V": -0.24}, {"member": "hydroxylated bixbyite In₂O₃(111), with 3.4 bridging OH per nm²", "note": "Its own record lists a doubt.", "r²SCAN+rVV10": -0.41, "HSE06-D3(BJ)": -0.32, "rev-vdW-DF2": -0.33, "RPBE": -0.1, "ωB97M-V": -0.37}, {"member": "hydroxylated hexagonal La₂O₃(0001), with 10.0 OH per nm²", "note": "Its own record lists a doubt.", "r²SCAN+rVV10": -0.59, "HSE06-D3(BJ)": -0.53, "rev-vdW-DF2": -0.59, "RPBE": -0.38, "ωB97M-V": -0.48}, {"member": "hydroxylated rutile SnO₂(110), with 4.7 terminal OH and 4.7 bridging OH per nm²", "note": "Its own record lists a doubt.", "r²SCAN+rVV10": -0.23, "HSE06-D3(BJ)": -0.19, "rev-vdW-DF2": -0.21, "RPBE": -0.01}, {"member": "hydroxylated wurtzite ZnO(0001), with 5.6 bridging OH per nm²", "note": "Its own record lists a doubt.", "r²SCAN+rVV10": -0.68, "HSE06-D3(BJ)": -0.68, "rev-vdW-DF2": -0.68, "RPBE": -0.51, "ωB97M-V": -0.58}, {"member": "hydroxylated β-Ga₂O₃(010), with 5.8 terminal OH and 5.8 bridging OH per nm²", "note": "Its own record lists a doubt. Its largest rise ends at a product far above its lowest.", "r²SCAN+rVV10": -0.2, "HSE06-D3(BJ)": -0.1, "rev-vdW-DF2": -0.14, "RPBE": 0.0, "ωB97M-V": -0.19}], "agreement": {"margin": 0.03, "all methods but RPBE": {"on_each_member's_sign": {"agree": 6, "disagree": 0}, "on_each_pair's_order": {"agree": 13, "disagree": 0, "too_close_to_tell": 2}}, "all methods": {"on_each_member's_sign": {"agree": 4, "disagree": 0, "too_close_to_tell": 2}, "on_each_pair's_order": {"agree": 13, "disagree": 0, "too_close_to_tell": 2}}, "HSE06-D3(BJ) against r²SCAN+rVV10": {"on_each_member's_sign": {"agree": 6, "disagree": 0}, "on_each_pair's_order": {"agree": 13, "disagree": 0, "too_close_to_tell": 2}, "mean_difference": 0.0733, "mean_absolute_difference_as_percent_of_the_mean_size": 17.9, "mean_absolute_difference_in_changes_between_members_as_percent_of_their_mean_size": 27.1}, "rev-vdW-DF2 against r²SCAN+rVV10": {"on_each_member's_sign": {"agree": 6, "disagree": 0}, "on_each_pair's_order": {"agree": 14, "disagree": 0, "too_close_to_tell": 1}, "mean_difference": 0.0383, "mean_absolute_difference_as_percent_of_the_mean_size": 9.3, "mean_absolute_difference_in_changes_between_members_as_percent_of_their_mean_size": 18.4}, "ωB97M-V against r²SCAN+rVV10": {"on_each_member's_sign": {"agree": 5, "disagree": 0}, "on_each_pair's_order": {"agree": 10, "disagree": 0}, "mean_difference": 0.074, "mean_absolute_difference_as_percent_of_the_mean_size": 16.6, "mean_absolute_difference_in_changes_between_members_as_percent_of_their_mean_size": 22.5}, "RPBE against r²SCAN+rVV10": {"on_each_member's_sign": {"agree": 4, "disagree": 0, "too_close_to_tell": 2}, "on_each_pair's_order": {"agree": 14, "disagree": 0, "too_close_to_tell": 1}, "mean_difference": 0.235, "mean_absolute_difference_as_percent_of_the_mean_size": 57.3, "mean_absolute_difference_in_changes_between_members_as_percent_of_their_mean_size": 28.5}}}]}